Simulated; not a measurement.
{"formula": "ReH6Cl12", "space_group": "P-1", "property": "Bader charges", "method": {"name": "r²SCAN+rVV10, with Bader's analysis of the density", "program": "our DFT code", "known_error": "In our tests on over 100 crystals, our DFT code's and VASP's mean charges of an element differed by 0.01 e in the median, and by about 0.3 e at most, in perchlorates, where our DFT code's match a calculation with all the electrons."}, "notes": ["Sites are numbered by element in the order of the structure's list, and are given only where an element's atoms differ by 0.05 e or more.", "A Bader charge is not an oxidation state: in a salt it's usually smaller, and in an alloy it also counts how the atoms share the space.", "Our own script averages the atoms' charges, and gives any maximum of the density on a bond between two like atoms of a non-metal or metalloid to those atoms.", "The values leave out spin–orbit coupling.", "The remaining notes are on the crystal's structure and ground state.", "Without a U, the gap in r²SCAN+rVV10 of a compound with moments on an open d shell can be several times too narrow.", "The magnetic orders were compared without spin–orbit coupling, which is strong on Re, and can change which is lowest.", "r²SCAN+rVV10 can choose the wrong magnetic order, or give one to a crystal that really has none."], "caution": "The crystal's structure or ground state is in some doubt; see the notes after the results.", "structure": {"cell": {"a": 6.17, "b": 7.478, "c": 8.993, "alpha": 105.18, "beta": 97.29, "gamma": 93.75}, "sites": [["Re", "1a", 0, 0, 0], ["H", "2i", 0.0631, 0.7926, 0.4918], ["H", "2i", 0.2947, 0.6876, 0.2658], ["H", "2i", 0.3702, 0.4075, 0.6369], ["Cl", "2i", 0.1124, 0.7431, 0.8411], ["Cl", "2i", 0.1272, 0.179, 0.8521], ["Cl", "2i", 0.2374, 0.3861, 0.5069], ["Cl", "2i", 0.2515, 0.8845, 0.4945], ["Cl", "2i", 0.3349, 0.0566, 0.1526], ["Cl", "2i", 0.3708, 0.5595, 0.163]], "relaxed_in": "r²SCAN+rVV10", "starting_structure": "a calculated one from the Alexandria database"}, "values": {"mean_charges_e": {"Re": 2.13, "H": 0.36, "Cl": -0.36}, "charges_of_unlike_sites_e": {"Cl1": -0.37, "Cl2": -0.39, "Cl3": -0.36, "Cl4": -0.35, "Cl5": -0.35, "Cl6": -0.34}, "mean_basin_volumes_Å3": {"Re": 11.7, "H": 3.7, "Cl": 30.0}}, "ground_state": {"method": "r²SCAN+rVV10", "program": "our DFT code", "energy_above_hull_meV_per_atom": 21, "magnetic_order": "ferromagnetic", "kind_of_order_is_decided_in_this_method": false}, "notes_on_the_results": {"notes": ["The remaining notes are on the crystal's structure and ground state.", "The crystal's relaxation began in space group R-3 with 19 atoms in the primitive cell, and didn't keep that symmetry.", "The magnetic order is undecided, since the lowest states are too close to rank with confidence."]}, "run_times": {"this_property": ["Our DFT code, r²SCAN+rVV10 single point with Bader charges (19 atoms, 120 k-points, spin-polarised): 88 s on 16 vCPUs (Intel Xeon)."]}}